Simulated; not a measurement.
{"formula": "SnO", "space_group": "P4/nmm", "property": "relaxed structure and ground state", "method": {"name": "LAK", "program": "VASP 6.6.1", "in_general": "The crystal is relaxed with density functional theory in VASP, a plane-wave PAW code, using LAK, a meta-GGA functional, with spin. DFT starts from a learned potential's guess (PET-MAD or PET-OMat) where that lies near the starting structure, and from the starting structure too where the guess goes far. A few collinear magnetic orders are tried wherever a moment survives, and the relaxation keeps the starting symmetry unless such an order lowers it. All this is at 0 K, for perfectly ordered crystals, without zero-point energy, spin–orbit coupling, a Hubbard U or long-range dispersion forces. VASP gives the energies, forces and stresses, and our own optimiser moves the atoms and the cell, with the stress corrected for the finite cutoff."}, "structure": {"origin_choice": 2, "cell": {"a": 3.851, "c": 5.571}, "sites": [["Sn", "2c", 0.25, 0.25, 0.2088], ["O", "2a", 0.75, 0.25, 0]], "relaxed_in": "LAK", "starting_structure": "a measured one from the Crystallography Open Database", "before_relaxation": {"space_group": "P4/nmm", "origin_choice": 2, "cell": {"a": 3.799, "c": 4.841}, "sites": [["Sn", "2c", 0.25, 0.25, 0.2369], ["O", "2a", 0.75, 0.25, 0]]}}, "values": {"volume_Å3_per_atom": 20.66, "density_g_per_cm3": 5.41, "formation_energy_eV_per_atom": -1.376, "band_gap_eV": 1.49, "least_direct_gap_eV": 2.39, "magnetic_order": "none"}, "measured": ["Measured at an unlisted temperature: a = 3.799 Å and c = 4.841 Å (Izumi, Journal of Solid State Chemistry, 1981; COD 1100021). The relaxed volume is 18.2% larger. In the measured cell, the relaxed fractional coordinates put every atom within 0.14 Å of its measured place."], "notes_on_the_results": {"notes": ["Relaxed SnO: space group P4/nmm, 4 atoms in the primitive cell, 20.66 Å³ per atom, 5.41 g/cm³", "Neighbours: Sn has 4 O at 2.25 Å [SnO₄, all to one side, with angles of 74 and 118°]. O has 4 Sn at 2.25 Å. The shortest Sn–Sn distance is 3.58 Å.", "The strongest bonds, judged by their lengths, form layers, and the shortest contact between those is Sn–Sn at 4.24 Å.", "Formation energy: −1.376 eV per atom, from grey Sn (space group Fd-3m) and O₂ molecules.", "Magnetism: no moments survive from a start with parallel spins.", "Band gap (LAK): 1.49 eV, indirect, from Γ to M. The least direct gap is 2.39 eV, at Γ."]}, "run_times": {"this_calculation": ["VASP, LAK single point (4 atoms, 64 k-points, spin-polarised, light settings): 26 s on 4 vCPUs (AMD EPYC).", "The learned potential PET-OMat, finite-difference Hessian to precondition DFT's relaxation, 3 runs (4 atoms): 6 to 15 s each on 4 vCPUs (AMD EPYC), summing to 28 s.", "VASP, LAK relaxation, 3 runs (4 atoms): from 70 s (108 k-points, 3 steps) to 2.6 min (150 k-points, 8 steps) on 4 vCPUs (AMD EPYC), summing to 5.2 min.", "VASP, LAK single point with band energies (4 atoms, 100 k-points, bands at 94 k-points): 1.7 min on 4 vCPUs (Intel Xeon).", "Together these used 31 vCPU-minutes."]}}